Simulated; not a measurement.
{"formula": "UPt4Au", "space_group": "F-43m", "property": "magnetic ground state among collinear orders", "method": {"name": "r²SCAN", "program": "dft", "known_error": "On compounds of Ce, Yb and the actinides in our tests, it told rightly whether a magnet has a net moment or is an antiferromagnet in 29 of 41, and gave moments to 30 of 43 that have no magnetic order."}, "notes": ["The moments are spins alone, and a site's is that within a sphere whose radius is about 0.4 of its atom's shortest bond.", "The values with spin–orbit coupling rest on a further run, with no atom moved and the spins started along c. All the others leave it out.", "A partly filled 5f shell has several states in r²SCAN, and a calculation can end in one that is up to 0.1 eV per atom above the lowest, with another gap and another ranking of the magnetic orders. In our tests, r²SCAN's volumes for metals with moments on uranium ran from 4% too small to 7% too large.", "The moments on uranium are the spins alone, without the orbital moment, which opposes the spin and is usually as large or larger. The real moments on uranium, and their order, may be quite different, and in many such metals they vanish.", "DFT can miss strong correlation in the 5f bands of uranium, so the real states at the Fermi level may be quite different.", "r²SCAN can give a metal moments that are too large, or that the real one lacks, and can choose the wrong order."], "caution": "Some of these results are doubtful; see the notes after them.", "structure": {"cell": {"a": 7.54}, "sites": [["U", "4a", 0, 0, 0], ["Pt", "16e", 0.6245, 0.6245, 0.6245], ["Au", "4c", 0.25, 0.25, 0.25]], "relaxed_in": "r²SCAN", "starting_structure": "a calculated one from the Materials Project"}, "values": {"magnetic_order": "antiferromagnetic", "kind_of_order_is_decided_in_this_method": true, "net_moment_μB_per_formula_unit": 0.0, "site_moments_μB": {"U": [1.98, -1.98], "Pt": [0.03, -0.03]}, "with_spin_orbit": {"sizes_of_spin_moments_μB": {"U": 1.75}}, "without_it_on_the_same_k_points": {"sizes_of_spin_moments_μB": {"U": 1.97}}, "list_of_orders_from_another_structure_or_filling": [{"order": "the ground state's order (spins opposed in half of the U–U pairs at 5.33 Å)", "energy_meV_per_magnetic_atom": -79}, {"order": "spins opposed in 2/3 of the U–U pairs at 5.33 Å", "energy_meV_per_magnetic_atom": -53}, {"order": "parallel spins", "energy_meV_per_magnetic_atom": 0}, {"order": "no moments", "energy_meV_per_magnetic_atom": 581}]}, "ground_state": {"method": "r²SCAN", "program": "dft", "energy_above_hull_meV_per_atom": 0}, "notes_on_the_results": {"notes": ["By their coarse meshes of k-points, the list's energies can be several meV off.", "Spins are opposed in half of the U–U pairs at 5.33 Å and in all at 7.54 Å. The spins form alternating (111) layers, 4.4 Å apart.", "This is the lowest state found from four collinear starts. The list's distances and energies, per U, are from rougher runs with fewer k-points, on the structure to which parallel spins first relaxed. With the two compared states relaxed and with the full k-points, this state lies 8.4 meV per U below parallel spins.", "Parallel spins gain 63 meV per U by a distortion that changes the crystal's symmetry, to which an opposed order led, and the comparison allows for that. Much of that gain may come from another filling of the f orbitals, and not from the atoms' moves.", "In its magnetic order, a distortion strains the crystal by up to 0.4% and shifts atoms by up to 0.03 Å, which is averaged out in the structure that is given.", "The list is from before parallel spins gained 63 meV per U, so its differences hold much of that gain, and aren't couplings of the spins.", "Spin–orbit coupling takes the ground state's density of states at the Fermi level from 0.52 to 0.65 per eV per atom."]}}